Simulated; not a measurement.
{"series": "the step X• + HF → X–F + H (X is the site's own atom), at the dangling bonds in a stack of SiO₂ on strained Si₀.₅Ge₀.₅(001)", "what_changes": "the site", "about": "These values are gathered from the members' own records, and the series may have further members that aren't given here. A pair of members is compared in the methods that have both. The methods disagree on it if two put it in opposite orders, each by more than any stated margin, and it's otherwise too close to tell if one is within that margin. Signs are counted likewise. A percentage is null where the mean size is within the margin. Agreement between methods doesn't show that they're right.", "quantities": [{"quantity": "the barrier from the start, in eV", "methods_and_checks": ["Plane-wave PAW DFT, with waves that fade out about a cutoff of 510 eV and end at 561, the one k-point (¼, ¼, ¼) and 0.01 eV of Gaussian smearing. A learned potential proposed each route, and r²SCAN and HSE06 each relaxed its ends and its elastic band, unless a member's note says otherwise. The other hybrids are single points on HSE06's path, and the other functionals on r²SCAN's. Each member has its own lowest route, so the partner atoms can differ, as well as what the series changes. A route has a start and an end. Each is this route's own local minimum, with the reactants or the products side by side, and their lowest form can lie well under it. A site alone was relaxed once from the clean stack's structure, with no search for lower forms. Against 10 measured activation energies of H₂'s reaction with dangling bonds and of the H's loss, with zero-point terms, HSE06 was 0.35 eV off on average (16% of their size). That missed our marks, but beat predicting no change between like cases. The others' mean misses were: HISS 0.36 eV (17%), r²SCAN 0.39 eV (18%). At the Si and Ge of a channel, its barriers counted from H₂ in the gas were on average 0.33 eV too low (21%), and its energies to free an H atom 0.48 eV too high (18%). Some of the measured barriers count from H₂ dissolved in the oxide, which could move that first error by 0.1 eV (6%) either way. Those are all in Si, SiGe, SiC or SiO₂, and no other material's, passivant's or step's energy was checked. On SiO₂ on strained Si₀.₅Ge₀.₅(001): The disorder of so small a cell leaves a built-in field of about 0.5 V/nm in the film, in HSE06, which shifts its levels with depth."], "members": [{"member": "a dangling bond on Si, backed by one Ge, one O and one Si, at H111, 0.7 Å into the Si₀.₅Ge₀.₅ from interface 2, strained Si₀.₅Ge₀.₅(001) under SiO₂", "note": "In HSE06 and r²SCAN the H that is given off ends bonded to Si12, and not as a free atom. In HSE06 and r²SCAN the program warned that an end may lie above its minimum, which would make the barrier from it too low. In HSE06 the path from the start has to climb at least 0.81 eV out of a well past the top, which is more than its barrier. So no rate is given that way. In HSE06 the path passes a well of at least 0.81 eV, so it is more than one step, and only one of its tops was climbed. In HSE06 the path dips at least 0.26 eV under its start on that side of the top, so the barrier from that dip is higher. In HSE06 the path dips at least 0.50 eV under its end on that side of the top, so the barrier from that dip is higher. In r²SCAN the path from the start has to climb at least 0.82 eV out of a well past the top, which is more than its barrier. So no rate is given that way. In r²SCAN the path passes a well of at least 0.82 eV, so it is more than one step, and only one of its tops was climbed. In r²SCAN the path dips at least 0.27 eV under its start on that side of the top, so the barrier from that dip is higher. In r²SCAN the path dips at least 0.59 eV under its end on that side of the top, so the barrier from that dip is higher.", "HSE06": 0.28, "HISS": 0.33, "LC-ωPBE": 0.48, "r²SCAN": 0.19, "r²SCAN+rVV10": 0.18, "RPBE": 0.11}, {"member": "a dangling bond on Si, backed by three O, at H113, 3.6 Å into the amorphous SiO₂ from interface 2, strained Si₀.₅Ge₀.₅(001) under SiO₂", "note": "In HSE06 and r²SCAN the H that is given off ends bonded to Si1, and not as a free atom. In r²SCAN the path passes a well of at least 0.31 eV, so it is more than one step, and only one of its tops was climbed.", "HSE06": 1.09, "HISS": 1.21, "LC-ωPBE": 1.09, "r²SCAN": 1.0, "r²SCAN+rVV10": 1.01, "RPBE": 0.92}, {"member": "a dangling bond on Si, backed by two Si and one Ge (a centre of the Pb family), at H106, 0.9 Å into the Si₀.₅Ge₀.₅ from interface 1, strained Si₀.₅Ge₀.₅(001) under SiO₂", "note": "In HSE06 and r²SCAN the H that is given off ends bonded to Ge93, and not as a free atom. In HSE06 and r²SCAN the program warned that an end may lie above its minimum, which would make the barrier from it too low. In HSE06 and r²SCAN the path passes a well of at least 0.37 eV, so it is more than one step, and only one of its tops was climbed. In HSE06 and r²SCAN the path dips at least 0.37 eV under its end on that side of the top, so the barrier from that dip is higher.", "HSE06": 1.39, "HISS": 1.52, "LC-ωPBE": 1.36, "r²SCAN": 1.3, "r²SCAN+rVV10": 1.31, "RPBE": 1.1}, {"member": "a dangling bond on Si, backed by two Si and one Ge (a model of the Pb1 centre), at H109, 1.0 Å into the Si₀.₅Ge₀.₅ from interface 1, strained Si₀.₅Ge₀.₅(001) under SiO₂", "note": "In HSE06 and r²SCAN the H that is given off ends bonded to Si99, and not as a free atom."}, {"member": "a dangling bond on Si, backed by two Si and one Ge, at H110, 0.8 Å into the Si₀.₅Ge₀.₅ from interface 2, strained Si₀.₅Ge₀.₅(001) under SiO₂", "note": "In HSE06 the step between the relaxed ends differs from its name, as Si7–Ge15 also breaks. In HSE06 and r²SCAN the H that is given off ends bonded to Si7, and not as a free atom. The two paths differ in whether Si7–Ge15 changes, so some of the functionals' spread may come from that.", "HSE06": 1.37, "LC-ωPBE": 1.36, "r²SCAN": 1.22, "r²SCAN+rVV10": 1.22, "RPBE": 1.08}]}, {"quantity": "the reverse barrier, in eV", "methods_and_checks": ["Plane-wave PAW DFT, with waves that fade out about a cutoff of 510 eV and end at 561, the one k-point (¼, ¼, ¼) and 0.01 eV of Gaussian smearing. A learned potential proposed each route, and r²SCAN and HSE06 each relaxed its ends and its elastic band, unless a member's note says otherwise. The other hybrids are single points on HSE06's path, and the other functionals on r²SCAN's. Each member has its own lowest route, so the partner atoms can differ, as well as what the series changes. A route has a start and an end. Each is this route's own local minimum, with the reactants or the products side by side, and their lowest form can lie well under it. A site alone was relaxed once from the clean stack's structure, with no search for lower forms. Against 10 measured activation energies of H₂'s reaction with dangling bonds and of the H's loss, with zero-point terms, HSE06 was 0.35 eV off on average (16% of their size). That missed our marks, but beat predicting no change between like cases. The others' mean misses were: HISS 0.36 eV (17%), r²SCAN 0.39 eV (18%). At the Si and Ge of a channel, its barriers counted from H₂ in the gas were on average 0.33 eV too low (21%), and its energies to free an H atom 0.48 eV too high (18%). Some of the measured barriers count from H₂ dissolved in the oxide, which could move that first error by 0.1 eV (6%) either way. Those are all in Si, SiGe, SiC or SiO₂, and no other material's, passivant's or step's energy was checked. On SiO₂ on strained Si₀.₅Ge₀.₅(001): The disorder of so small a cell leaves a built-in field of about 0.5 V/nm in the film, in HSE06, which shifts its levels with depth."], "members": [{"member": "a dangling bond on Si, backed by one Ge, one O and one Si, at H111, 0.7 Å into the Si₀.₅Ge₀.₅ from interface 2, strained Si₀.₅Ge₀.₅(001) under SiO₂", "note": "In HSE06 and r²SCAN the H that is given off ends bonded to Si12, and not as a free atom. In HSE06 and r²SCAN the program warned that an end may lie above its minimum, which would make the barrier from it too low. In HSE06 the path from the start has to climb at least 0.81 eV out of a well past the top, which is more than its barrier. So no rate is given that way. In HSE06 the path passes a well of at least 0.81 eV, so it is more than one step, and only one of its tops was climbed. In HSE06 the path dips at least 0.26 eV under its start on that side of the top, so the barrier from that dip is higher. In HSE06 the path dips at least 0.50 eV under its end on that side of the top, so the barrier from that dip is higher. In r²SCAN the path from the start has to climb at least 0.82 eV out of a well past the top, which is more than its barrier. So no rate is given that way. In r²SCAN the path passes a well of at least 0.82 eV, so it is more than one step, and only one of its tops was climbed. In r²SCAN the path dips at least 0.27 eV under its start on that side of the top, so the barrier from that dip is higher. In r²SCAN the path dips at least 0.59 eV under its end on that side of the top, so the barrier from that dip is higher.", "HSE06": 1.13, "HISS": 1.21, "LC-ωPBE": 1.31, "r²SCAN": 1.23, "r²SCAN+rVV10": 1.22, "RPBE": 1.09}, {"member": "a dangling bond on Si, backed by two Si and one Ge (a centre of the Pb family), at H106, 0.9 Å into the Si₀.₅Ge₀.₅ from interface 1, strained Si₀.₅Ge₀.₅(001) under SiO₂", "note": "In HSE06 and r²SCAN the H that is given off ends bonded to Ge93, and not as a free atom. In HSE06 and r²SCAN the program warned that an end may lie above its minimum, which would make the barrier from it too low. In HSE06 and r²SCAN the path passes a well of at least 0.37 eV, so it is more than one step, and only one of its tops was climbed. In HSE06 and r²SCAN the path dips at least 0.37 eV under its end on that side of the top, so the barrier from that dip is higher.", "HSE06": 1.36, "HISS": 1.51, "LC-ωPBE": 1.38, "r²SCAN": 1.38, "r²SCAN+rVV10": 1.37, "RPBE": 1.13}, {"member": "a dangling bond on Si, backed by two Si and one Ge (a model of the Pb1 centre), at H109, 1.0 Å into the Si₀.₅Ge₀.₅ from interface 1, strained Si₀.₅Ge₀.₅(001) under SiO₂", "note": "In HSE06 and r²SCAN the H that is given off ends bonded to Si99, and not as a free atom.", "HSE06": 1.57, "HISS": 1.7, "LC-ωPBE": 1.63, "r²SCAN": 1.56, "r²SCAN+rVV10": 1.54, "RPBE": 1.45}, {"member": "a dangling bond on Si, backed by two Si and one Ge, at H110, 0.8 Å into the Si₀.₅Ge₀.₅ from interface 2, strained Si₀.₅Ge₀.₅(001) under SiO₂", "note": "In HSE06 the step between the relaxed ends differs from its name, as Si7–Ge15 also breaks. In HSE06 and r²SCAN the H that is given off ends bonded to Si7, and not as a free atom. The two paths differ in whether Si7–Ge15 changes, so some of the functionals' spread may come from that.", "HSE06": 2.05, "HISS": 2.17, "LC-ωPBE": 1.97, "r²SCAN": 2.09, "r²SCAN+rVV10": 2.08, "RPBE": 1.9}], "agreement": {"margin": 0.05, "all methods": {"on_each_member's_sign": {"agree": 4, "disagree": 0}, "on_each_pair's_order": {"agree": 5, "disagree": 0, "too_close_to_tell": 1}}, "HISS against HSE06": {"on_each_member's_sign": {"agree": 4, "disagree": 0}, "on_each_pair's_order": {"agree": 6, "disagree": 0}, "mean_difference": 0.12, "mean_absolute_difference_as_percent_of_the_mean_size": 7.9, "mean_absolute_difference_in_changes_between_members_as_percent_of_their_mean_size": 7.4}, "LC-ωPBE against HSE06": {"on_each_member's_sign": {"agree": 4, "disagree": 0}, "on_each_pair's_order": {"agree": 6, "disagree": 0}, "mean_difference": 0.045, "mean_absolute_difference_as_percent_of_the_mean_size": 5.6, "mean_absolute_difference_in_changes_between_members_as_percent_of_their_mean_size": 27.6}, "r²SCAN against HSE06": {"on_each_member's_sign": {"agree": 4, "disagree": 0}, "on_each_pair's_order": {"agree": 6, "disagree": 0}, "mean_difference": 0.0375, "mean_absolute_difference_as_percent_of_the_mean_size": 2.8, "mean_absolute_difference_in_changes_between_members_as_percent_of_their_mean_size": 11.8}, "r²SCAN+rVV10 against HSE06": {"on_each_member's_sign": {"agree": 4, "disagree": 0}, "on_each_pair's_order": {"agree": 6, "disagree": 0}, "mean_difference": 0.025, "mean_absolute_difference_as_percent_of_the_mean_size": 2.6, "mean_absolute_difference_in_changes_between_members_as_percent_of_their_mean_size": 12.8}, "RPBE against HSE06": {"on_each_member's_sign": {"agree": 4, "disagree": 0}, "on_each_pair's_order": {"agree": 5, "disagree": 0, "too_close_to_tell": 1}, "mean_difference": -0.135, "mean_absolute_difference_as_percent_of_the_mean_size": 8.8, "mean_absolute_difference_in_changes_between_members_as_percent_of_their_mean_size": 20.2}}}, {"quantity": "the reaction energy, in eV", "methods_and_checks": ["Plane-wave PAW DFT, with waves that fade out about a cutoff of 510 eV and end at 561, the one k-point (¼, ¼, ¼) and 0.01 eV of Gaussian smearing. A learned potential proposed each route, and r²SCAN and HSE06 each relaxed its ends and its elastic band, unless a member's note says otherwise. The other hybrids are single points on HSE06's path, and the other functionals on r²SCAN's. Each member has its own lowest route, so the partner atoms can differ, as well as what the series changes. A route has a start and an end. Each is this route's own local minimum, with the reactants or the products side by side, and their lowest form can lie well under it. A site alone was relaxed once from the clean stack's structure, with no search for lower forms. Against 10 measured activation energies of H₂'s reaction with dangling bonds and of the H's loss, with zero-point terms, HSE06 was 0.35 eV off on average (16% of their size). That missed our marks, but beat predicting no change between like cases. The others' mean misses were: HISS 0.36 eV (17%), r²SCAN 0.39 eV (18%). At the Si and Ge of a channel, its barriers counted from H₂ in the gas were on average 0.33 eV too low (21%), and its energies to free an H atom 0.48 eV too high (18%). Some of the measured barriers count from H₂ dissolved in the oxide, which could move that first error by 0.1 eV (6%) either way. Those are all in Si, SiGe, SiC or SiO₂, and no other material's, passivant's or step's energy was checked. On SiO₂ on strained Si₀.₅Ge₀.₅(001): The disorder of so small a cell leaves a built-in field of about 0.5 V/nm in the film, in HSE06, which shifts its levels with depth."], "members": [{"member": "a dangling bond on Si, backed by one Ge, one O and one Si, at H111, 0.7 Å into the Si₀.₅Ge₀.₅ from interface 2, strained Si₀.₅Ge₀.₅(001) under SiO₂", "note": "In HSE06 and r²SCAN the H that is given off ends bonded to Si12, and not as a free atom. In HSE06 and r²SCAN the program warned that an end may lie above its minimum, which would make the barrier from it too low. In HSE06 the path from the start has to climb at least 0.81 eV out of a well past the top, which is more than its barrier. So no rate is given that way. In HSE06 the path passes a well of at least 0.81 eV, so it is more than one step, and only one of its tops was climbed. In HSE06 the path dips at least 0.26 eV under its start on that side of the top, so the barrier from that dip is higher. In HSE06 the path dips at least 0.50 eV under its end on that side of the top, so the barrier from that dip is higher. In r²SCAN the path from the start has to climb at least 0.82 eV out of a well past the top, which is more than its barrier. So no rate is given that way. In r²SCAN the path passes a well of at least 0.82 eV, so it is more than one step, and only one of its tops was climbed. In r²SCAN the path dips at least 0.27 eV under its start on that side of the top, so the barrier from that dip is higher. In r²SCAN the path dips at least 0.59 eV under its end on that side of the top, so the barrier from that dip is higher.", "HSE06": -0.86, "HISS": -0.88, "LC-ωPBE": -0.84, "r²SCAN": -1.04, "r²SCAN+rVV10": -1.04, "RPBE": -0.99}, {"member": "a dangling bond on Si, backed by two Si and one Ge (a centre of the Pb family), at H106, 0.9 Å into the Si₀.₅Ge₀.₅ from interface 1, strained Si₀.₅Ge₀.₅(001) under SiO₂", "note": "In HSE06 and r²SCAN the H that is given off ends bonded to Ge93, and not as a free atom. In HSE06 and r²SCAN the program warned that an end may lie above its minimum, which would make the barrier from it too low. In HSE06 and r²SCAN the path passes a well of at least 0.37 eV, so it is more than one step, and only one of its tops was climbed. In HSE06 and r²SCAN the path dips at least 0.37 eV under its end on that side of the top, so the barrier from that dip is higher.", "HSE06": 0.03, "HISS": 0.01, "LC-ωPBE": -0.01, "r²SCAN": -0.08, "r²SCAN+rVV10": -0.06, "RPBE": -0.02}, {"member": "a dangling bond on Si, backed by two Si and one Ge (a model of the Pb1 centre), at H109, 1.0 Å into the Si₀.₅Ge₀.₅ from interface 1, strained Si₀.₅Ge₀.₅(001) under SiO₂", "note": "In HSE06 and r²SCAN the H that is given off ends bonded to Si99, and not as a free atom.", "HSE06": 0.29, "HISS": 0.31, "LC-ωPBE": 0.33, "r²SCAN": 0.19, "r²SCAN+rVV10": 0.18, "RPBE": 0.35}, {"member": "a dangling bond on Si, backed by two Si and one Ge, at H110, 0.8 Å into the Si₀.₅Ge₀.₅ from interface 2, strained Si₀.₅Ge₀.₅(001) under SiO₂", "note": "In HSE06 the step between the relaxed ends differs from its name, as Si7–Ge15 also breaks. In HSE06 and r²SCAN the H that is given off ends bonded to Si7, and not as a free atom. The two paths differ in whether Si7–Ge15 changes, so some of the functionals' spread may come from that.", "HSE06": -0.68, "HISS": -0.68, "LC-ωPBE": -0.6, "r²SCAN": -0.87, "r²SCAN+rVV10": -0.86, "RPBE": -0.82}], "agreement": {"margin": 0.05, "all methods": {"on_each_member's_sign": {"agree": 3, "disagree": 0, "too_close_to_tell": 1}, "on_each_pair's_order": {"agree": 6, "disagree": 0}}, "HISS against HSE06": {"on_each_member's_sign": {"agree": 3, "disagree": 0, "too_close_to_tell": 1}, "on_each_pair's_order": {"agree": 6, "disagree": 0}, "mean_difference": -0.005, "mean_absolute_difference_as_percent_of_the_mean_size": 3.2, "mean_absolute_difference_in_changes_between_members_as_percent_of_their_mean_size": 3.4}, "LC-ωPBE against HSE06": {"on_each_member's_sign": {"agree": 3, "disagree": 0, "too_close_to_tell": 1}, "on_each_pair's_order": {"agree": 6, "disagree": 0}, "mean_difference": 0.025, "mean_absolute_difference_as_percent_of_the_mean_size": 9.7, "mean_absolute_difference_in_changes_between_members_as_percent_of_their_mean_size": 9.1}, "r²SCAN against HSE06": {"on_each_member's_sign": {"agree": 3, "disagree": 0, "too_close_to_tell": 1}, "on_each_pair's_order": {"agree": 6, "disagree": 0}, "mean_difference": -0.145, "mean_absolute_difference_as_percent_of_the_mean_size": 31.2, "mean_absolute_difference_in_changes_between_members_as_percent_of_their_mean_size": 8.2}, "r²SCAN+rVV10 against HSE06": {"on_each_member's_sign": {"agree": 3, "disagree": 0, "too_close_to_tell": 1}, "on_each_pair's_order": {"agree": 6, "disagree": 0}, "mean_difference": -0.14, "mean_absolute_difference_as_percent_of_the_mean_size": 30.1, "mean_absolute_difference_in_changes_between_members_as_percent_of_their_mean_size": 8.2}, "RPBE against HSE06": {"on_each_member's_sign": {"agree": 3, "disagree": 0, "too_close_to_tell": 1}, "on_each_pair's_order": {"agree": 6, "disagree": 0}, "mean_difference": -0.065, "mean_absolute_difference_as_percent_of_the_mean_size": 20.4, "mean_absolute_difference_in_changes_between_members_as_percent_of_their_mean_size": 16.3}}}, {"quantity": "the top's height over the separated reactants, with the site neutral, any molecule in the gas and any carrier at the band edge of Si₀.₅Ge₀.₅, in eV", "methods_and_checks": ["Plane-wave PAW DFT, with waves that fade out about a cutoff of 510 eV and end at 561, the one k-point (¼, ¼, ¼) and 0.01 eV of Gaussian smearing. A learned potential proposed each route, and r²SCAN and HSE06 each relaxed its ends and its elastic band, unless a member's note says otherwise. The other hybrids are single points on HSE06's path, and the other functionals on r²SCAN's. Each member has its own lowest route, so the partner atoms can differ, as well as what the series changes. A route has a start and an end. Each is this route's own local minimum, with the reactants or the products side by side, and their lowest form can lie well under it. A site alone was relaxed once from the clean stack's structure, with no search for lower forms. Against 10 measured activation energies of H₂'s reaction with dangling bonds and of the H's loss, with zero-point terms, HSE06 was 0.35 eV off on average (16% of their size). That missed our marks, but beat predicting no change between like cases. The others' mean misses were: HISS 0.36 eV (17%), r²SCAN 0.39 eV (18%). At the Si and Ge of a channel, its barriers counted from H₂ in the gas were on average 0.33 eV too low (21%), and its energies to free an H atom 0.48 eV too high (18%). Some of the measured barriers count from H₂ dissolved in the oxide, which could move that first error by 0.1 eV (6%) either way. Those are all in Si, SiGe, SiC or SiO₂, and no other material's, passivant's or step's energy was checked. On SiO₂ on strained Si₀.₅Ge₀.₅(001): The disorder of so small a cell leaves a built-in field of about 0.5 V/nm in the film, in HSE06, which shifts its levels with depth."], "members": [{"member": "a dangling bond on Si, backed by one Ge, one O and one Si, at H111, 0.7 Å into the Si₀.₅Ge₀.₅ from interface 2, strained Si₀.₅Ge₀.₅(001) under SiO₂", "note": "In HSE06 and r²SCAN the H that is given off ends bonded to Si12, and not as a free atom. In HSE06 and r²SCAN the program warned that an end may lie above its minimum, which would make the barrier from it too low. In HSE06 the path from the start has to climb at least 0.81 eV out of a well past the top, which is more than its barrier. So no rate is given that way. In HSE06 the path passes a well of at least 0.81 eV, so it is more than one step, and only one of its tops was climbed. In HSE06 the path dips at least 0.26 eV under its start on that side of the top, so the barrier from that dip is higher. In HSE06 the path dips at least 0.50 eV under its end on that side of the top, so the barrier from that dip is higher. In r²SCAN the path from the start has to climb at least 0.82 eV out of a well past the top, which is more than its barrier. So no rate is given that way. In r²SCAN the path passes a well of at least 0.82 eV, so it is more than one step, and only one of its tops was climbed. In r²SCAN the path dips at least 0.27 eV under its start on that side of the top, so the barrier from that dip is higher. In r²SCAN the path dips at least 0.59 eV under its end on that side of the top, so the barrier from that dip is higher.", "HSE06": 0.73, "HISS": 0.79, "LC-ωPBE": 0.94, "r²SCAN": 0.48, "r²SCAN+rVV10": 0.31, "RPBE": 0.97}, {"member": "a dangling bond on Si, backed by three O, at H113, 3.6 Å into the amorphous SiO₂ from interface 2, strained Si₀.₅Ge₀.₅(001) under SiO₂", "note": "In HSE06 and r²SCAN the H that is given off ends bonded to Si1, and not as a free atom. In r²SCAN the path passes a well of at least 0.31 eV, so it is more than one step, and only one of its tops was climbed.", "HSE06": 0.77, "HISS": 0.85, "LC-ωPBE": 0.8, "r²SCAN": 0.55, "r²SCAN+rVV10": 0.43, "RPBE": 0.86}, {"member": "a dangling bond on Si, backed by two Si and one Ge (a centre of the Pb family), at H106, 0.9 Å into the Si₀.₅Ge₀.₅ from interface 1, strained Si₀.₅Ge₀.₅(001) under SiO₂", "note": "In HSE06 and r²SCAN the H that is given off ends bonded to Ge93, and not as a free atom. In HSE06 and r²SCAN the program warned that an end may lie above its minimum, which would make the barrier from it too low. In HSE06 and r²SCAN the path passes a well of at least 0.37 eV, so it is more than one step, and only one of its tops was climbed. In HSE06 and r²SCAN the path dips at least 0.37 eV under its end on that side of the top, so the barrier from that dip is higher.", "HSE06": 1.28, "HISS": 1.36, "LC-ωPBE": 1.25, "r²SCAN": 1.0, "r²SCAN+rVV10": 0.85, "RPBE": 1.3}, {"member": "a dangling bond on Si, backed by two Si and one Ge (a model of the Pb1 centre), at H109, 1.0 Å into the Si₀.₅Ge₀.₅ from interface 1, strained Si₀.₅Ge₀.₅(001) under SiO₂", "note": "In HSE06 and r²SCAN the H that is given off ends bonded to Si99, and not as a free atom."}, {"member": "a dangling bond on Si, backed by two Si and one Ge, at H110, 0.8 Å into the Si₀.₅Ge₀.₅ from interface 2, strained Si₀.₅Ge₀.₅(001) under SiO₂", "note": "In HSE06 the step between the relaxed ends differs from its name, as Si7–Ge15 also breaks. In HSE06 and r²SCAN the H that is given off ends bonded to Si7, and not as a free atom. The two paths differ in whether Si7–Ge15 changes, so some of the functionals' spread may come from that.", "HSE06": 1.42, "HISS": 1.51, "LC-ωPBE": 1.41, "r²SCAN": 1.1, "r²SCAN+rVV10": 0.95}]}, {"quantity": "the reaction energy between the separated reactants and products, in eV", "methods_and_checks": ["Plane-wave PAW DFT, with waves that fade out about a cutoff of 510 eV and end at 561, the one k-point (¼, ¼, ¼) and 0.01 eV of Gaussian smearing. A learned potential proposed each route, and r²SCAN and HSE06 each relaxed its ends and its elastic band, unless a member's note says otherwise. The other hybrids are single points on HSE06's path, and the other functionals on r²SCAN's. Each member has its own lowest route, so the partner atoms can differ, as well as what the series changes. A route has a start and an end. Each is this route's own local minimum, with the reactants or the products side by side, and their lowest form can lie well under it. A site alone was relaxed once from the clean stack's structure, with no search for lower forms. Against 10 measured activation energies of H₂'s reaction with dangling bonds and of the H's loss, with zero-point terms, HSE06 was 0.35 eV off on average (16% of their size). That missed our marks, but beat predicting no change between like cases. The others' mean misses were: HISS 0.36 eV (17%), r²SCAN 0.39 eV (18%). At the Si and Ge of a channel, its barriers counted from H₂ in the gas were on average 0.33 eV too low (21%), and its energies to free an H atom 0.48 eV too high (18%). Some of the measured barriers count from H₂ dissolved in the oxide, which could move that first error by 0.1 eV (6%) either way. Those are all in Si, SiGe, SiC or SiO₂, and no other material's, passivant's or step's energy was checked. On SiO₂ on strained Si₀.₅Ge₀.₅(001): The disorder of so small a cell leaves a built-in field of about 0.5 V/nm in the film, in HSE06, which shifts its levels with depth."], "members": [{"member": "a dangling bond on Si, backed by one Ge, one O and one Si, at H111, 0.7 Å into the Si₀.₅Ge₀.₅ from interface 2, strained Si₀.₅Ge₀.₅(001) under SiO₂", "note": "In HSE06 and r²SCAN the H that is given off ends bonded to Si12, and not as a free atom. In HSE06 and r²SCAN the program warned that an end may lie above its minimum, which would make the barrier from it too low. In HSE06 the path from the start has to climb at least 0.81 eV out of a well past the top, which is more than its barrier. So no rate is given that way. In HSE06 the path passes a well of at least 0.81 eV, so it is more than one step, and only one of its tops was climbed. In HSE06 the path dips at least 0.26 eV under its start on that side of the top, so the barrier from that dip is higher. In HSE06 the path dips at least 0.50 eV under its end on that side of the top, so the barrier from that dip is higher. In r²SCAN the path from the start has to climb at least 0.82 eV out of a well past the top, which is more than its barrier. So no rate is given that way. In r²SCAN the path passes a well of at least 0.82 eV, so it is more than one step, and only one of its tops was climbed. In r²SCAN the path dips at least 0.27 eV under its start on that side of the top, so the barrier from that dip is higher. In r²SCAN the path dips at least 0.59 eV under its end on that side of the top, so the barrier from that dip is higher.", "HSE06": 0.35, "HISS": 0.25, "LC-ωPBE": 0.21, "r²SCAN": 0.2, "r²SCAN+rVV10": 0.11, "RPBE": 0.68}, {"member": "a dangling bond on Si, backed by three O, at H113, 3.6 Å into the amorphous SiO₂ from interface 2, strained Si₀.₅Ge₀.₅(001) under SiO₂", "note": "In HSE06 and r²SCAN the H that is given off ends bonded to Si1, and not as a free atom. In r²SCAN the path passes a well of at least 0.31 eV, so it is more than one step, and only one of its tops was climbed.", "HSE06": -0.99, "HISS": -1.14, "LC-ωPBE": -1.07, "r²SCAN": -1.05, "r²SCAN+rVV10": -1.1, "RPBE": -0.68}, {"member": "a dangling bond on Si, backed by two Si and one Ge (a centre of the Pb family), at H106, 0.9 Å into the Si₀.₅Ge₀.₅ from interface 1, strained Si₀.₅Ge₀.₅(001) under SiO₂", "note": "In HSE06 and r²SCAN the H that is given off ends bonded to Ge93, and not as a free atom. In HSE06 and r²SCAN the program warned that an end may lie above its minimum, which would make the barrier from it too low. In HSE06 and r²SCAN the path passes a well of at least 0.37 eV, so it is more than one step, and only one of its tops was climbed. In HSE06 and r²SCAN the path dips at least 0.37 eV under its end on that side of the top, so the barrier from that dip is higher.", "HSE06": 0.33, "HISS": 0.22, "LC-ωPBE": 0.15, "r²SCAN": 0.26, "r²SCAN+rVV10": 0.19, "RPBE": 0.58}, {"member": "a dangling bond on Si, backed by two Si and one Ge (a model of the Pb1 centre), at H109, 1.0 Å into the Si₀.₅Ge₀.₅ from interface 1, strained Si₀.₅Ge₀.₅(001) under SiO₂", "note": "In HSE06 and r²SCAN the H that is given off ends bonded to Si99, and not as a free atom.", "HSE06": 0.6, "HISS": 0.49, "LC-ωPBE": 0.47, "r²SCAN": 0.5, "r²SCAN+rVV10": 0.43, "RPBE": 0.89}, {"member": "a dangling bond on Si, backed by two Si and one Ge, at H110, 0.8 Å into the Si₀.₅Ge₀.₅ from interface 2, strained Si₀.₅Ge₀.₅(001) under SiO₂", "note": "In HSE06 the step between the relaxed ends differs from its name, as Si7–Ge15 also breaks. In HSE06 and r²SCAN the H that is given off ends bonded to Si7, and not as a free atom. The two paths differ in whether Si7–Ge15 changes, so some of the functionals' spread may come from that.", "HSE06": 0.44, "HISS": 0.32, "LC-ωPBE": 0.26, "r²SCAN": 0.33, "r²SCAN+rVV10": 0.25, "RPBE": 0.73}], "agreement": {"margin": 0.05, "all methods": {"on_each_member's_sign": {"agree": 5, "disagree": 0}, "on_each_pair's_order": {"agree": 8, "disagree": 1, "too_close_to_tell": 1}}, "HISS against HSE06": {"on_each_member's_sign": {"agree": 5, "disagree": 0}, "on_each_pair's_order": {"agree": 9, "disagree": 0, "too_close_to_tell": 1}, "mean_difference": -0.118, "mean_absolute_difference_as_percent_of_the_mean_size": 21.8, "mean_absolute_difference_in_changes_between_members_as_percent_of_their_mean_size": 3.3}, "LC-ωPBE against HSE06": {"on_each_member's_sign": {"agree": 5, "disagree": 0}, "on_each_pair's_order": {"agree": 8, "disagree": 0, "too_close_to_tell": 2}, "mean_difference": -0.142, "mean_absolute_difference_as_percent_of_the_mean_size": 26.2, "mean_absolute_difference_in_changes_between_members_as_percent_of_their_mean_size": 7.6}, "r²SCAN against HSE06": {"on_each_member's_sign": {"agree": 5, "disagree": 0}, "on_each_pair's_order": {"agree": 9, "disagree": 0, "too_close_to_tell": 1}, "mean_difference": -0.098, "mean_absolute_difference_as_percent_of_the_mean_size": 18.1, "mean_absolute_difference_in_changes_between_members_as_percent_of_their_mean_size": 6.7}, "r²SCAN+rVV10 against HSE06": {"on_each_member's_sign": {"agree": 5, "disagree": 0}, "on_each_pair's_order": {"agree": 9, "disagree": 0, "too_close_to_tell": 1}, "mean_difference": -0.17, "mean_absolute_difference_as_percent_of_the_mean_size": 31.4, "mean_absolute_difference_in_changes_between_members_as_percent_of_their_mean_size": 9.4}, "RPBE against HSE06": {"on_each_member's_sign": {"agree": 5, "disagree": 0}, "on_each_pair's_order": {"agree": 8, "disagree": 0, "too_close_to_tell": 2}, "mean_difference": 0.294, "mean_absolute_difference_as_percent_of_the_mean_size": 54.2, "mean_absolute_difference_in_changes_between_members_as_percent_of_their_mean_size": 5.5}}}]}